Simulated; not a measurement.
{"formula": "Sr2Pt3AuSb4", "space_group": "P-4m2", "property": "orbital make-up of the electronic states", "method": {"name": "r²SCAN, with Löwdin's projections of the states", "program": "our DFT code", "known_error": "In our tests on 61 crystals, our DFT code and VASP agreed within 0.05 eV on a centre and 1 point on a share nine times in ten, but another choice of orbitals often changes a share by 10 to 60% of itself, and typically moves a centre by 0.1 eV, or by 0.3 for an early metal's d and 0.7 for a metal's p."}, "notes": ["Our DFT code projects the states on free atoms' orbitals, made orthogonal by Löwdin's method, and our own script averages over energy, so counts and shares are approximate.", "A shell's centre is the mean energy of the middle 80% of its filled states, over all its element's atoms, and its marks are the means around their 10% and 90% points. Its count includes its share of the bonds, so a formally empty shell has one too.", "Energies are from the Fermi level, and states are counted down to −12 eV, or −17 for Sb 5s and Sb 5p. A shell may have gaps between its marks, so its centre is a mean and needn't be a level. Weight in a distant band can pull a mark far out, and the centre too.", "Densities of states are of both spins, and are converged to about 5%, except beside narrow peaks and in dips. Those at the Fermi level are averaged over about 0.1 eV, so beside a steep edge they take in its tail.", "The rest of the states lies in shells that aren't named, such as most elements' outer s, or in no orbital, as between the atoms. Most metals' empty p shells aren't projected on, so their neighbours' counts and shares take in part of that weight.", "The empty d shell of Sr is projected on for the shares, and not for the counts.", "The d shell of Sr is wide enough to take in part of the neighbours' states, so its weight at the Fermi level can be too high.", "These states are calculated without spin–orbit coupling, which would split Au 5d, Pt 5d and Sb 5p."], "values": {"filled_shells": {"Pt 5d": {"electrons_per_atom": 9.2, "centre_eV": -3.51, "lower_mark_eV": -5.3, "upper_mark_eV": -1.6}, "Au 5d": {"electrons_per_atom": 9.7, "centre_eV": -5.0, "lower_mark_eV": -6.0, "upper_mark_eV": -3.2}, "Sb 5s": {"electrons_per_atom": 1.7, "centre_eV": -9.82, "lower_mark_eV": -11.6, "upper_mark_eV": -2.9}, "Sb 5p": {"electrons_per_atom": 3.7, "centre_eV": -3.76, "lower_mark_eV": -6.3, "upper_mark_eV": -0.7}}, "states_at_the_fermi_level_per_eV_per_atom": 0.35, "mean_states_per_eV_per_atom_in_ranges_from_the_fermi_level": {"−1.5 to 0 eV": 0.51, "−0.3 to 0 eV": 0.4, "0 to 0.3 eV": 0.3, "0 to 1.5 eV": 0.3}, "shares_at_the_fermi_level_percent": {"Sb 5p": 44, "Pt 5d": 23, "Sr 4d": 14, "Sb 5s": 6, "Au 5d": 3, "the rest": 11}, "states_at_the_fermi_level_per_eV_per_atom_of_its_element": {"Sr 4d": 0.24, "Pt 5d": 0.26, "Au 5d": 0.1, "Sb 5s": 0.053, "Sb 5p": 0.38}}, "structure": {"cell": {"a": 4.716, "c": 10.734}, "sites": [["Sr", "2g", 0, 0.5, 0.2417], ["Pt", "1a", 0, 0, 0], ["Pt", "2g", 0, 0.5, 0.621], ["Au", "1b", 0.5, 0.5, 0], ["Sb", "1c", 0.5, 0.5, 0.5], ["Sb", "1d", 0, 0, 0.5], ["Sb", "2g", 0, 0.5, 0.8662]], "relaxed_in": "r²SCAN", "starting_structure": "a calculated one from the Alexandria database"}, "ground_state": {"method": "r²SCAN", "program": "our DFT code", "energy_above_hull_meV_per_atom": 37, "magnetic_order": "none"}, "notes_on_the_results": {"notes": ["Within 1.5 eV of the Fermi level the density of states, per eV and atom and averaged over about 0.1 eV, is highest (0.63) at −1.25 eV. Within 1.5 eV of the Fermi level it is lowest (0.23) at +1.40 eV."]}, "run_times": {"this_property": ["Our DFT code, r²SCAN single point with density of states, 2 runs (10 atoms, 256 k-points, 1,176-point k-mesh for the density of states): 36 s each on 16 vCPUs (AMD EPYC).", "Of these, the runs added for the analysis of the shells (methods run: r²SCAN) used 9.6 vCPU-minutes.", "Of these, the runs added for the analysis of the Fermi level (methods run: r²SCAN) used 9.6 vCPU-minutes.", "A calculation may also rest on runs that weren't added for it."]}}